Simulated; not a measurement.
{"formula": "EuGa2O(BO3)2", "space_group": "C2", "property": "electric field gradients and quadrupole couplings", "method": {"name": "r²SCAN", "program": "dft", "known_error": "In our tests on 74 crystals, none a known magnet or with a U, 83 quadrupole couplings lay typically 10% from the measured ones, but small ones can be far off, and in four salts with nearly degenerate d orbitals Fe's Mössbauer splittings were mostly 1.6 to 3 times too large."}, "notes": ["The gradients are for atoms at rest. Vzz is the tensor's principal value of largest size. A coupling is the size of eQVzz/h, for the isotope's tabulated quadrupole moment Q (Stone, IAEA, INDC(NDS)-0833, 2021). A site's number counts its element's sites in the structure's order.", "Spin–orbit coupling is left out, which can move the gradients at and beside Eu. In our tests it moved some heavy elements' by next to nothing, and Bi's in Bi₂Se₃ by over half.", "We haven't compared a gradient at Eu with measurement, so the known error doesn't cover it.", "The gradients are those of the magnetic state, whose order, uneven filling of the orbitals or slight distortion can give a site a gradient or an asymmetry that the structure's symmetry forbids. Where it makes a site's atoms differ, the largest is given. An NQR line leaves out the hyperfine field of that order, which would split it.", "The remaining notes are on the crystal's structure and ground state.", "r²SCAN can make the volume of a compound of divalent Eu 5% too small.", "r²SCAN can choose the wrong magnetic order in a metal."], "caution": "Some of these results are doubtful; see the notes after them.", "structure": {"cell": {"a": 8.515, "b": 4.901, "c": 8.649, "beta": 109.46}, "sites": [["Eu", "2a", 0, 0, 0], ["Ga", "4c", 0.0519, 0.4826, 0.7064], ["B", "4c", 0.2427, 0.9968, 0.7967], ["O", "2b", 0, 0.3859, 0.5], ["O", "4c", 0.1054, 0.836, 0.7765], ["O", "4c", 0.1081, 0.388, 0.1991], ["O", "4c", 0.2308, 0.2689, 0.8343]], "relaxed_in": "r²SCAN", "starting_structure": "a calculated one, made by putting other elements into a structure from the Materials Project or the Crystallography Open Database and relaxing it with the learned potential PET-OMat"}, "values": {"sites": {"Eu": {"Vzz_1e21_V_per_m2": -15.5, "asymmetry": 0.13, "isotope": "151Eu", "quadrupole_coupling_size_MHz": 339, "highest_NQR_line_MHz": 101}, "Ga": {"Vzz_1e21_V_per_m2": -8.42, "asymmetry": 0.28, "Vzz_axis": "towards a neighbouring O", "isotope": "69Ga", "quadrupole_coupling_size_MHz": 34.8, "highest_NQR_line_MHz": 17.6}, "B": {"Vzz_1e21_V_per_m2": 2.66, "asymmetry": 0.03, "isotope": "11B", "quadrupole_coupling_size_MHz": 2.61, "highest_NQR_line_MHz": 1.31}, "O1": {"Vzz_1e21_V_per_m2": 11.0, "asymmetry": 0.27, "isotope": "17O", "quadrupole_coupling_size_MHz": 6.8, "highest_NQR_line_MHz": 2.01}, "O2": {"Vzz_1e21_V_per_m2": 7.98, "asymmetry": 0.42, "isotope": "17O", "quadrupole_coupling_size_MHz": 4.94, "highest_NQR_line_MHz": 1.43}, "O3": {"Vzz_1e21_V_per_m2": 7.95, "asymmetry": 0.94, "isotope": "17O", "quadrupole_coupling_size_MHz": 4.92, "highest_NQR_line_MHz": 1.31}, "O4": {"Vzz_1e21_V_per_m2": 6.92, "asymmetry": 0.98, "isotope": "17O", "quadrupole_coupling_size_MHz": 4.29, "highest_NQR_line_MHz": 1.14}}}, "ground_state": {"method": "r²SCAN", "program": "dft", "energy_above_hull_meV_per_atom": 61, "magnetic_order": "ferromagnetic", "kind_of_order_is_decided_in_this_method": false}, "notes_on_the_results": {"notes": ["By Löwdin's projections, Ga's p orbital along the axis of Vzz holds 0.41 electrons, and the two across it 0.38 each on average. These counts move charge from anions to cations, so they compare only between sites with like neighbours, and to about 0.03 electron. In our tests an imbalance of under 0.2 electron followed the gradient poorly.", "At Eu, B, O1, O2, O3 and O4, a coarser mesh of k-points may change the gradient by up to a quarter, or by 0.04 × 10²¹ V/m² where it is small.", "Where the asymmetry is near 1, Vzz's sign and axis say little.", "The remaining notes are on the crystal's structure and ground state.", "The crystal's relaxation moved far from the starting structure.", "The crystal's relaxation began in space group R32 with 12 atoms in the primitive cell, and didn't keep that symmetry.", "Another structure of this formula, one built by analogy with a form of SrGa₂B₂O₇, in space group Cmcm, lies 37 meV per atom below the crystal.", "Going by its formulas, the lowest mixture of competing phases holds more trivalent Eu than the crystal does. r²SCAN binds that ion too weakly, and so puts the crystal too low against that mixture.", "The magnetic order is undecided, since the lowest states are too close to rank with confidence.", "r²SCAN puts europium's filled 4f states too high, which often closes a gap, and then makes its magnetic order unreliable. In that functional the crystal's electrons nearly fill whole bands, so the real one may well be a semiconductor."]}, "run_times": {"this_property": ["r²SCAN single point with electric field gradients, 2 runs (12 atoms, spin-polarised): 85 s (500 k-points) and 2.4 min (1,183 k-points) on 16 vCPUs (Intel Xeon).", "r²SCAN single point (12 atoms, 500 k-points, spin-polarised): 1.8 min on 16 vCPUs (Intel Xeon).", "Together these used 89 vCPU-minutes."]}}